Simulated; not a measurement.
{"formula": "MgO2", "space_group": "Pa-3", "property": "Seebeck coefficient against doping and temperature", "of": {"carriers": "electrons"}, "method": {"name": "Boltzmann equation at a constant relaxation time, on HSE06's bands with spin–orbit coupling, as our own script fitted them to its levels and r²SCAN's", "program": "The DFT code and BoltzTraP2 26.3.1"}, "notes": ["BoltzTraP2 interpolated the bands from 231 k-points that symmetry leaves distinct, and misses further points near the edges by about 1 meV.", "Each mass is that of one parabolic band with as many electrons and the same conductivity or Seebeck coefficient.", "While one sign of carrier conducts, the coefficient depends on how the relaxation time changes with energy, and not on its length. The second set of values has scattering in proportion to the density of states, which in doped crystals missed measurements by more, nearly always falling short, and sometimes had the wrong sign.", "Doping only moves the Fermi level in the static crystal's bands, which is crude at 10²¹ per cm³. Phonon drag and polarons are left out, and whether the crystal can be so doped or so heated isn't calculated.", "The remaining notes are on the crystal's structure and ground state.", "The gap in r²SCAN is typically 20 to 30% too narrow, by our tests."], "caution": "Some of these results are doubtful; see the notes after them.", "structure": {"cell": {"a": 4.834}, "sites": [["Mg", "4a", 0, 0, 0], ["O", "8c", 0.4112, 0.4112, 0.4112]], "relaxed_in": "r²SCAN", "starting_structure": "a calculated one from the Materials Project"}, "values": {"net_doping_per_cm3": [1e+18, 1e+19, 1e+20, 1e+21], "seebeck_coefficient_microvolt_per_K": {"300 K": [-809, -611, -413, -219], "600 K": [-863, -665, -466, -268], "900 K": [-887, -689, -490, -291]}, "seebeck_coefficient_with_scattering_by_density_of_states_microvolt_per_K": {"300 K": [-781, -583, -387, -211], "600 K": [-873, -674, -476, -280], "900 K": [-897, -699, -500, -301]}, "conductivity_over_relaxation_time_1e18_per_ohm_m_s": {"300 K": [0.012, 0.12, 1.2, 12], "600 K": [0.011, 0.11, 1.1, 11], "900 K": [0.01, 0.1, 1.0, 10]}, "fermi_level_above_the_conduction_band_bottom_eV": {"300 K": [-0.18, -0.12, -0.06, 0.0], "600 K": [-0.41, -0.29, -0.17, -0.05], "900 K": [-0.65, -0.48, -0.3, -0.11]}, "conductivity_mass_in_electron_masses": {"300 K": [2.3, 2.3, 2.3, 2.4], "600 K": [2.6, 2.6, 2.6, 2.6], "900 K": [2.8, 2.8, 2.8, 2.8]}, "seebeck_mass_in_electron_masses": {"300 K": [12, 12, 12, 11], "600 K": [8.8, 8.8, 8.7, 8.4], "900 K": [7.0, 7.0, 7.0, 6.8]}, "highest_power_factor_over_relaxation_time_1e10_W_per_m_K2_s": {"300 K": 56, "600 K": 76, "900 K": 84}, "doping_at_that_power_factor_per_cm3": {"300 K": 1e+21, "600 K": 1e+21, "900 K": 1e+21}, "seebeck_coefficient_at_that_power_factor_microvolt_per_K": {"300 K": -219, "600 K": -268, "900 K": -291}, "gap_of_these_bands_eV": 6.35}, "ground_state": {"method": "r²SCAN", "program": "dft", "energy_above_hull_meV_per_atom": 121, "magnetic_order": "none"}, "notes_on_the_results": {"notes": ["The bands are r²SCAN's, corrected by a fit to HSE06's own levels at 53 k-points. Near the edges the fit misses a point that is left out of it by about 1 meV, on average.", "The bands have a gap of 6.35 eV, against a gap of 4.70 eV in r²SCAN with spin–orbit coupling.", "Within 0.3 eV of their bottom, the conduction bands have minima at a point near k = (0.24, 0.23, 0.23) (8 valleys). Here k is in the reciprocal axes of the conventional cell. Valleys with a barrier of under 15 meV between them count as one.", "The highest power factor is sought among the dopings of 10¹⁷ to 10²¹ per cm³ that give the coefficient the carriers' own sign, and leave the Fermi level within 0.5 eV of the gap. At 300, 600 and 900 K it is still rising at one of those limits."], "on_the_method": {"known_error": "In our only tests with gaps over 1 eV in r²SCAN, on three oxides and TiCoSb, whose gaps reach 2.2 eV, it fell short of all 14 measured coefficients, typically by a third."}}, "run_times": {"this_property": ["r²SCAN+SOC single point with band energies, 4 runs (12 atoms, 5×5×5 k-mesh): from 7 s (bands at 35 k-points) to 11 s (bands at 83 k-points) on 16 vCPUs (AMD EPYC), summing to 37 s.", "r²SCAN+SOC single point with band energies, 3 runs (12 atoms, 5×5×5 k-mesh): from 8 s (bands at 6 k-points) to 13 s (bands at 11 k-points) on 4 vCPUs (AMD EPYC), summing to 30 s.", "Gaussian-process model of a hybrid's correction to the bands, 3 runs: 2 to 3 s each on 4 vCPUs (AMD EPYC), summing to 7 s.", "HSE06+SOC single point with band energies, 2 runs (12 atoms, 32 k-points, light settings): 53 s (bands at 20 k-points) and 68 s (bands at 27 k-points) on 16 vCPUs (AMD EPYC).", "BoltzTraP2, band interpolation and Boltzmann transport (12 atoms, 12 bands, 231 irreducible k-points): 8 s on 4 vCPUs (AMD EPYC).", "BoltzTraP2, band interpolation and search for valleys (12 atoms, 12 bands, 231 irreducible k-points): 4 s on 4 vCPUs (AMD EPYC).", "Together these used 45 vCPU-minutes."]}}